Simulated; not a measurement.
{"formula": "Mg2AgAl3", "space_group": "R-3m", "property": "relaxed structure and formation energy", "method": {"name": "r²SCAN", "program": "dft", "known_error": "On alloys and other crystals with few anions or none in our tests, it missed measured formation enthalpies by 0.05 eV per atom and volumes by 1.5% on average. Its competing phases and elements may have used any of our builds. Put on one zero, their energies agreed within 0.13 meV per atom in nine of ten, but about one magnetic run in fifty ended in another state."}, "notes": ["A learned potential took the relaxation's first steps, and DFT finished it. No distortion of lower symmetry was looked for, except any that an order of spins or orbitals brings, so the crystal may be unstable against one.", "The hull is built from a list of measured and predicted phases of these elements, in the same method. Most of those were relaxed by a learned potential and then loosely by DFT, which in a few left the potential's cell as it was.", "In our tests the cohesive energies of 22 transition metals missed by 0.4 eV per atom on average, and a compound carries its elements' errors in proportion.", "The states at the Fermi level are averaged over about 0.1 eV.", "The formation energy is relative to hcp Mg, fcc Ag and fcc Al."], "values": {"formation_energy_eV_per_atom": -0.05, "energy_above_hull_meV_per_atom": 40, "cohesive_energy_eV_per_atom": 2.89, "band_gap_eV": 0.0, "states_at_fermi_level_per_eV_per_atom": 0.38, "unenhanced_sommerfeld_coefficient_mJ_per_K2_per_mol_of_atoms": 0.89, "density_g_per_cm3": 3.61, "volume_Å3_per_atom": 18.22, "magnetic_order": "none", "dimensions_of_bonding": 3, "is_polar": false, "nearest_neighbours_Å": {"Ag–Al": 2.66, "Mg–Al": 3.12}, "neighbours": {"Mg": "9 Al (3 at 3.12 and 6 at 3.15 Å), 3 Ag at 3.17 Å and 4 Mg (1 at 3.22 and 3 at 3.31 Å)", "Ag": "6 Al at 2.66 Å and 6 Mg at 3.17 Å [icosahedron]", "Al": "2 Ag at 2.66 Å, 4 Al at 2.71 Å and 6 Mg (2 at 3.12 and 4 at 3.15 Å) [icosahedron]"}, "lowest_mixture_of_other_formulas": [{"formula": "Mg3Ag2Al", "space_group": "Fd-3m", "share_of_atoms": 0.5, "formation_energy_eV_per_atom": -0.174, "structure_is_by_analogy": true}, {"formula": "MgAl2", "space_group": "P6_3/mmc", "share_of_atoms": 0.25, "formation_energy_eV_per_atom": -0.012, "structure_is_from": "the Materials Project"}, {"formula": "Al", "share_of_atoms": 0.25}], "energy_above_that_mixture_meV_per_atom": 40}, "structure": {"cell": {"a": 5.411, "c": 12.939}, "sites": [["Mg", "6c", 0, 0, 0.3756], ["Ag", "3a", 0, 0, 0], ["Al", "9d", 0.5, 0, 0.5]], "relaxed_in": "r²SCAN", "before_relaxation": {"source": "a calculated one from the Alexandria database", "space_group": "R-3m", "cell": {"a": 5.464, "c": 13.06}, "sites": [["Mg", "6c", 0, 0, 0.3756], ["Ag", "3a", 0, 0, 0], ["Al", "9d", 0.5, 0, 0.5]]}}, "notes_on_the_results": {"notes": ["Another structure of this formula, one built by analogy with a form of Ce₂AgAl₃, in space group P6_3/mmc, lies 31 meV per atom below the crystal. That structure has a formation energy of −0.081 eV per atom and 18.2 Å³ per atom, and is listed with 12 atoms in its primitive cell. On its own mesh of k-points, that structure's gap is zero in r²SCAN.", "No moments survive from a start with parallel spins."]}, "run_times": {"relaxation_and_ground_state": ["The learned potential PET-MAD, first guess at the structure, which DFT may not use (6 atoms): 9 s on 4 vCPUs (AMD EPYC).", "r²SCAN single point, 4 runs (6 atoms): from 4 s (7×7×7 k-mesh, light settings) to 8 s (1,024 k-points) on 4 vCPUs (AMD EPYC), summing to 26 s.", "r²SCAN relaxation (6 atoms, 7×7×7 k-mesh, 6 steps): 9 s on 4 vCPUs (AMD EPYC).", "r²SCAN relaxation (6 atoms, 1,024 k-points, 5 steps): 7 s on 16 vCPUs (AMD EPYC).", "r²SCAN single point with band energies (6 atoms, 432 k-points, bands at 209 k-points): 15 s on 4 vCPUs (AMD EPYC).", "Together these used 5.8 vCPU-minutes."]}}